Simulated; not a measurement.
{"formula": "MgH2", "space_group": "P4_2/mnm", "property": "relaxed structure and ground state", "method": {"name": "optB88-vdW", "program": "VASP 6.6.1", "in_general": "The crystal is relaxed with density functional theory in VASP, a plane-wave PAW code, using optB88-vdW, a nonlocal van der Waals functional, with spin. DFT starts from a learned potential's guess (PET-MAD or PET-OMat) where that lies near the starting structure, and from the starting structure too where the guess goes far. A few collinear magnetic orders are tried wherever a moment survives, and the relaxation keeps the starting symmetry unless such an order lowers it. All this is at 0 K, for perfectly ordered crystals, without zero-point energy, spin–orbit coupling or a Hubbard U. VASP gives the energies, forces and stresses, and our own optimiser moves the atoms and the cell, with the stress corrected for the finite cutoff."}, "structure": {"cell": {"a": 4.502, "c": 2.995}, "sites": [["Mg", "2a", 0, 0, 0], ["H", "4f", 0.3039, 0.3039, 0]], "relaxed_in": "optB88-vdW", "starting_structure": "a measured one from the Crystallography Open Database", "before_relaxation": {"space_group": "P4_2/mnm", "cell": {"a": 4.517, "c": 3.021}, "sites": [["Mg", "2a", 0, 0, 0], ["H", "4f", 0.306, 0.306, 0]]}}, "values": {"volume_Å3_per_atom": 10.12, "density_g_per_cm3": 1.44, "formation_energy_eV_per_atom": -0.308, "band_gap_eV": 4.0, "least_direct_gap_eV": 4.81, "magnetic_order": "none"}, "measured": ["Measured at an unlisted temperature: a = 4.517 Å and c = 3.021 Å (Ellinger et al., Journal of the American Chemical Society 77, 2647, 1955; COD 4124639). The relaxed volume is 1.5% smaller. In the measured cell, the relaxed fractional coordinates put every atom within 0.02 Å of its measured place."], "notes_on_the_results": {"notes": ["Relaxed MgH₂: space group P4_2/mnm, 6 atoms in the primitive cell, 10.12 Å³ per atom, 1.44 g/cm³", "Neighbours: Mg has 6 H (2 at 1.94 and 4 at 1.95 Å) [MgH₆ octahedron, angles 80 to 100°]. H has 3 Mg (1 at 1.94 and 2 at 1.95 Å). The shortest Mg–Mg distance is 3.00 Å.", "Formation energy: −0.308 eV per atom, from hcp Mg (space group P6_3/mmc) and H₂ molecules.", "Magnetism: no moments survive from a start with parallel spins.", "Band gap (optB88-vdW): 4.00 eV, indirect, from a point near k = (0.14, 0.14, 0.07) to a point near k = (0.4, 0.4, 0.5). The least direct gap is 4.81 eV, at a point near k = (0.35, 0.35, 0.5). Here k is in the reciprocal axes of the conventional cell."]}, "run_times": {"this_calculation": ["VASP, optB88-vdW single point, 2 runs (6 atoms): 14 s (72 k-points, spin-polarised, light settings) and 17 s (300 k-points) on 16 vCPUs.", "The learned potential PET-OMat, finite-difference Hessian to precondition DFT's relaxation (6 atoms): 16 s on 4 vCPUs (Intel Xeon).", "VASP, optB88-vdW relaxation (6 atoms, 72 k-points, 3 steps): 19 s on 16 vCPUs (Intel Xeon).", "VASP, optB88-vdW single point with band energies (6 atoms, 144 k-points, bands at 152 k-points): 27 s on 16 vCPUs (Intel Xeon).", "Together these used 22 vCPU-minutes."]}}